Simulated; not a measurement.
{"formula": "Y6Ag5Au", "space_group": "Cmmm", "property": "surface energy and work function", "of": {"face": "(0 1 0)", "termination": "Ag, with Y2Ag at 0.10 Å beneath it as cut"}, "method": {"name": "r²SCAN on a slab", "program": "dft", "known_error": "In our r²SCAN tests, work functions were 0.2 eV too low on average and up to 0.7 (37 faces of 16 crystals), and five elements' mean surface energies within 21% of measurement; compounds' are untested."}, "notes": ["The surface stress is rough: in our test on one face of a metal, it went from 0.8 to 1.9 N/m with the mesh and the thickness.", "The cut breaks 21.6 Y–Ag (3.09 to 3.16 Å), 10.8 Ag–Ag (3.51 to 3.63 Å) and 10.8 Y–Y (3.65 Å) bonds per nm², for the two new faces together.", "The slab is bare and stoichiometric. A learned potential (PET-OMat) chose its cut and starting positions, from which r²SCAN relaxed it. A reconstruction may have been missed, and no other thickness was tried.", "The values leave out spin–orbit coupling."], "structure": {"cell": {"a": 5.11, "b": 15.344, "c": 7.238}, "sites": [["Y", "4k", 0, 0, 0.2539], ["Y", "8n", 0, 0.3352, 0.2507], ["Ag", "2b", 0.5, 0, 0], ["Ag", "4i", 0, 0.1662, 0], ["Ag", "4j", 0, 0.1715, 0.5], ["Au", "2c", 0.5, 0, 0.5]], "relaxed_in": "r²SCAN", "starting_structure": "a calculated one from the Alexandria database", "slab": {"atoms": 24, "thickness_A": 15.3, "surface_cell": {"a": 5.11, "b": 7.24, "gamma": 90.0}}}, "values": {"surface_energy_J_per_m2": 1.09, "work_function_eV": 3.36, "tensile_surface_stress_averaged_over_directions_N_per_m": 1.0, "outer_atoms_move_out_from_slab_middle_A": {"Ag": -0.22}}, "ground_state": {"method": "r²SCAN", "program": "dft", "energy_above_hull_meV_per_atom": 1, "magnetic_order": "none"}, "run_times": {"this_property": ["The learned potential PET-OMat, first guess at the structure, which DFT may not use (12 atoms): 10 s on 4 vCPUs (AMD EPYC).", "The learned potential PET-OMat, screening and relaxations of candidate slabs, 3 runs (at most 112 atoms): from 23 s (1 face) to 3.5 min (14 faces) on 16 vCPUs, summing to 4.8 min.", "r²SCAN relaxation in a fixed cell, 5 runs (cell with vacuum): from 21 s (24 atoms, 40 k-points, 4 steps) to 1.9 min (48 atoms, 24 k-points, 5 steps) on 16 vCPUs (AMD EPYC), summing to 4.2 min.", "r²SCAN single point, 9 runs: from 15 s (12 atoms, 1,089 k-points) to 85 s (48 atoms, 44 k-points, cell with vacuum) on 16 vCPUs (AMD EPYC), summing to 6.9 min.", "Together these used 4.3 vCPU-hours.", "These runs were for 5 cuts of its faces together."]}}